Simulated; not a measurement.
{"formula": "LaCo2Zn", "space_group": "R3m", "property": "Bader charges", "method": {"name": "r²SCAN, with Bader's analysis of the density", "program": "our DFT code", "known_error": "In our tests on over 100 crystals, our DFT code's and VASP's mean charges of an element differed by 0.01 e in the median, and by about 0.3 e at most, in perchlorates, where our DFT code's match a calculation with all the electrons."}, "notes": ["Sites are numbered by element in the order of the structure's list, and are given only where an element's atoms differ by 0.05 e or more.", "A Bader charge is not an oxidation state: in a salt it's usually smaller, and in an alloy it also counts how the atoms share the space.", "Our own script averages the atoms' charges, and gives any maximum of the density on a bond between two like atoms of a non-metal or metalloid to those atoms.", "Electrons between the atoms, as in an electride, count as an atom's unless the density has a maximum there.", "The remaining notes are on the crystal's structure and ground state.", "r²SCAN puts the magnetic metals Cr, Fe and Co too low in energy beside many of their compounds, so one that has been made can seem unstable, most of all where that element is among its competing phases.", "r²SCAN can give a metal moments that are too large, or that the real one lacks, and can choose the wrong order."], "caution": "The crystal's structure or ground state is in some doubt; see the notes after the results.", "values": {"mean_charges_e": {"La": 1.4, "Co": -0.5, "Zn": -0.39}, "charges_of_unlike_sites_e": {"Co1": -0.56, "Co2": -0.45}, "mean_basin_volumes_Å3": {"La": 24.2, "Co": 16.9, "Zn": 17.6}}, "structure": {"cell": {"a": 4.078, "c": 15.748}, "sites": [["La", "3a", 0, 0, 0], ["Co", "3a", 0, 0, 0.1973], ["Co", "3a", 0, 0, 0.5221], ["Zn", "3a", 0, 0, 0.8064]], "relaxed_in": "r²SCAN", "starting_structure": "a calculated one from the Alexandria database"}, "ground_state": {"method": "r²SCAN", "program": "our DFT code", "energy_above_hull_meV_per_atom": 62, "magnetic_order": "ferromagnetic", "kind_of_order_is_decided_in_this_method": false}, "notes_on_the_results": {"notes": ["The remaining notes are on the crystal's structure and ground state.", "The crystal lies 62 meV per atom above another structure of this formula, one from Alexandria in space group Pmma.", "The magnetic order is undecided, since the lowest states are too close to rank with confidence."]}, "run_times": {"this_property": ["Our DFT code, r²SCAN single point with Bader charges (4 atoms, 4,000 k-points, spin-polarised): 56 s on 16 vCPUs (Intel Xeon)."]}}